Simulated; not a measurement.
{"formula": "TiMnGa5", "space_group": "P4/mmm", "property": "orbital make-up of the electronic states", "method": {"name": "r²SCAN, with Löwdin's projections of the states", "program": "our DFT code", "known_error": "In our tests on 61 crystals, our DFT code and VASP agreed within 0.05 eV on a centre and 1 point on a share nine times in ten, but another choice of orbitals often changes a share by 10 to 60% of itself, and typically moves a centre by 0.1 eV, or by 0.3 for an early metal's d and 0.7 for a metal's p."}, "notes": ["Our DFT code projects the states on free atoms' orbitals, made orthogonal by Löwdin's method, and our own script averages over energy, so counts and shares are approximate.", "A shell's centre is the mean energy of the middle 80% of its filled states, over all its element's atoms, and its marks are the means around their 10% and 90% points. Its count includes its share of the bonds, so a formally empty shell has one too.", "Energies are from the Fermi level, and states are counted down to −12 eV, or −17 for Ti 3d, Ga 4s and Ga 4p. A shell may have gaps between its marks, so its centre is a mean and needn't be a level. Weight in a distant band can pull a mark far out, and the centre too.", "Densities of states are of both spins, and are converged to about 5%, except beside narrow peaks and in dips. Those at the Fermi level are averaged over about 0.1 eV, so beside a steep edge they take in its tail.", "The rest of the states lies in shells that aren't named, such as most elements' outer s, or in no orbital, as between the atoms. Most metals' empty p shells aren't projected on, so their neighbours' counts and shares take in part of that weight.", "The remaining notes are on the crystal's structure and ground state.", "r²SCAN can give a metal moments that are too large, or that the real one lacks, and can choose the wrong order."], "caution": "The crystal's structure or ground state is in some doubt; see the notes after the results.", "structure": {"cell": {"a": 3.977, "c": 6.928}, "sites": [["Ti", "1a", 0, 0, 0], ["Mn", "1b", 0, 0, 0.5], ["Ga", "1c", 0.5, 0.5, 0], ["Ga", "4i", 0, 0.5, 0.2848]], "relaxed_in": "r²SCAN", "starting_structure": "a calculated one from the Alexandria database"}, "values": {"filled_shells": {"Ti 3d": {"electrons_per_atom": 3.1, "centre_eV": -2.19, "lower_mark_eV": -5.9, "upper_mark_eV": -0.4}, "Mn 3d": {"electrons_per_atom": 5.9, "centre_eV": -2.71, "lower_mark_eV": -4.5, "upper_mark_eV": -0.9}, "Ga 4s": {"electrons_per_atom": 1.1, "centre_eV": -7.06, "lower_mark_eV": -10.6, "upper_mark_eV": -3.0}, "Ga 4p": {"electrons_per_atom": 2.2, "centre_eV": -4.27, "lower_mark_eV": -9.2, "upper_mark_eV": -1.2}}, "states_at_the_fermi_level_per_eV_per_atom": 0.39, "mean_states_per_eV_per_atom_in_ranges_from_the_fermi_level": {"−1.5 to 0 eV": 0.36, "−0.3 to 0 eV": 0.36, "0 to 0.3 eV": 0.45, "0 to 1.5 eV": 0.7}, "shares_at_the_fermi_level_percent": {"Ti 3d": 34, "Ga 4p": 31, "Mn 3d": 25, "Ga 4s": 7, "the rest": 4}, "states_at_the_fermi_level_per_eV_per_atom_of_its_element": {"Ti 3d": 0.92, "Mn 3d": 0.69, "Ga 4s": 0.036, "Ga 4p": 0.17}}, "ground_state": {"method": "r²SCAN", "program": "our DFT code", "energy_above_hull_meV_per_atom": 63, "magnetic_order": "antiferromagnetic", "kind_of_order_is_decided_in_this_method": false}, "notes_on_the_results": {"notes": ["Within 1.5 eV of the Fermi level the density of states, per eV and atom and averaged over about 0.1 eV, is highest (1.03) at +1.10 eV. Within 1.5 eV of the Fermi level it is lowest (0.32) at −0.70 eV.", "The remaining notes are on the crystal's structure and ground state.", "The magnetic order is undecided, since the lowest states are too close to rank with confidence."]}, "run_times": {"this_property": ["Our DFT code, r²SCAN single point with density of states (14 atoms, 243 k-points, 1,445-point k-mesh for the density of states, spin-polarised): 28 s on 16 vCPUs (AMD EPYC)."]}}